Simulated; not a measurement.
{"material": "amorphous SiO₂/largely crystalline HfO₂ with an oxide layer of 75% Y and 25% Lu", "family": "dipole layers between amorphous silica and largely crystalline hafnia", "design": {"dopant": "Y", "codopant": "Lu", "share": 25}, "added_cations_1e14_per_cm2": {"Lu": 1.81, "Y": 5.44}, "method": "Learned potentials made this structure. NEP89 quenched the two films, and PET-MAD relaxed them, and then, with every mass set to 25 u, melted the middle of the stack at 5000 K, held it at 3200 K for 4.5 ps, cooled it to 1400 K in 9 ps and then to 100 K, and relaxed it. r²SCAN at 500 eV (PAW, Γ point, dipole correction) then relaxed it for up to 12 steps, towards 0.12 eV/Å. Atoms tagged 0 stayed where the potentials put them, and those tagged 2 moved as one body. The undoped stacks' and crystalline oxides' values were calculated beforehand in the DFT code, with the same PAW files. A threshold shift is the vacuum step of a blank, which is the same stack with a layer of HfO₂, less this stack's.", "check_against_measurements": "This method missed its check: for six elements, differences between mean shifts were 0.32 V off, where 0.25 was allowed and predicting no change gives 0.44. That supports a large change's direction, and not its size. The other quantities are unchecked. No measured shift was compared for Lu. Measured with Y alone, in other stacks: −0.14 V for 0.1 nm of its oxide, and −0.22 V for 0.7 nm (Zheng et al., IEEE Transactions on Electron Devices, 2022).", "limits": "There is no silicon channel, gate metal or fixed charge, and the layer was put at the interface by hand. The potentials have no explicit long-range electrostatics. PET-MAD's energies favour large dipoles more than r²SCAN's do, so it probably exaggerates differences between layers. The slab's free faces can set its gap. The melt's height is fixed by an assumed volume for each oxide, which the added thickness mostly repeats.", "note": "This is one small glass. Its step scatters from glass to glass by 0.6 to 1.2 V, depending on the layer, so only the mean of many is a prediction. A state's shares are as the DFT code divides it among the atoms, and another division would give other shares.", "zero_of_the_shifts": "The blank only adds HfO₂ to HfO₂, which should shift nothing, yet its vacuum step lies 0.26 ± 0.05 V from that of the stack with no layer, for an unknown cause. So the zero of these shifts is unsure by about that much, and those from the blank were mostly more negative than the measured ones.", "threshold_shift_of_all_cells_V": {"mean": -0.288, "standard_error": 0.077, "cells": 128, "mean_from_the_stack_with_no_layer": -0.024}, "r2SCAN": {"vacuum_step_hafnia_less_silica_eV": 0.294, "slab_gap_eV": 3.577, "highest_filled_state_shares": {"Si": 0.0, "O": 0.95, "Hf": 0.05, "Lu": 0.0, "Y": 0.0}, "lowest_empty_state_shares": {"Si": 0.14, "O": 0.67, "Hf": 0.01, "Lu": 0.01, "Y": 0.17}, "threshold_shift_V": -1.802, "largest_force_left_eV_per_angstrom": 0.087, "dopants": {"Lu": {"effective_coordination_number": 5.29, "oxygen_bond_angstrom": 2.205, "share_of_its_oxygens_on_Si": 0.25, "share_of_its_oxygens_on_Hf": 0.67}, "Y": {"effective_coordination_number": 4.82, "oxygen_bond_angstrom": 2.228, "share_of_its_oxygens_on_Si": 0.5, "share_of_its_oxygens_on_Hf": 0.5}}, "Si_O_Si_bridges": 43, "oxygens_on_one_Si": 10, "O_O_bonds": 0}, "structure_from_the_learned_potentials": {"cell_angstrom": [10.5, 10.5, 29.0], "elements": "Si O O O O O O Si O Si O O Si O Si Si O O O O O O O Si O Si Si Si O Si O O Si O Si O O O Si Si O O O O O O Si Si O O O O O O Si Si O O O O O Si Si O O O O Si O Si O Si O Hf Hf O Hf Hf Hf O O Hf Hf O O Hf Hf O Hf O O O O O O O Hf O Hf Hf O O O Hf O O O O O O Hf O O Hf O O O Hf O O O Hf O O O Hf O Hf O O O O O O O Hf Hf O Hf Hf O O O O O O O O Lu O O O Lu Y Y O Y Y Y Y O O O O", "tags": "00010101010100010110011010101001110000010110100111100011001011001011111012222121222122121121212221111221221122111111122222211221112121211221211111111111111111111111", "positions_angstrom": [[4.192, 7.309, 6.148], [10.113, 2.678, 6.824], [5.676, 0.878, 5.026], [4.238, 4.19, 11.346], [7.445, 2.252, 6.532], [3.744, 6.302, 12.689], [2.158, 2.069, 6.303], [6.381, 9.255, 10.994], [2.629, 6.923, 5.921], [9.898, 10.176, 12.415], [1.363, 6.406, 8.249], [10.044, 7.282, 10.146], [7.486, 5.762, 8.483], [6.693, 7.176, 8.37], [5.198, 10.013, 5.846], [8.301, 0.323, 9.688], [8.448, 8.192, 6.282], [7.586, 5.189, 9.966], [7.598, 8.133, 10.861], [10.499, 6.681, 5.881], [5.989, 3.708, 5.159], [3.097, 2.064, 10.861], [1.657, 8.74, 9.511], [3.377, 1.341, 7.099], [9.536, 8.571, 12.529], [1.363, 6.176, 6.621], [8.989, 1.884, 14.308], [5.959, 2.256, 5.909], [5.912, 9.321, 12.506], [1.162, 3.162, 6.985], [6.44, 9.789, 6.867], [7.705, 7.436, 16.739], [1.107, 7.264, 9.609], [9.232, 0.151, 11.014], [8.837, 1.728, 7.129], [5.156, 6.067, 5.789], [8.263, 9.516, 8.685], [6.666, 4.734, 7.529], [5.213, 7.354, 8.987], [2.344, 7.193, 12.339], [4.788, 8.552, 5.242], [5.204, 2.234, 12.608], [4.6, 6.169, 9.891], [4.737, 2.256, 7.009], [6.812, 0.208, 10.371], [1.644, 3.34, 8.54], [6.424, 5.077, 5.935], [6.447, 3.045, 13.292], [10.162, 2.915, 13.832], [2.862, 3.086, 13.408], [9.369, 0.349, 13.791], [8.926, 6.031, 7.799], [8.643, 1.626, 8.737], [3.774, 10.405, 6.515], [3.784, 2.847, 12.124], [7.462, 5.28, 11.556], [4.245, 7.67, 7.746], [7.83, 5.786, 5.434], [5.204, 8.651, 10.003], [1.404, 4.589, 6.298], [1.898, 6.563, 10.907], [9.031, 7.612, 11.355], [8.938, 6.659, 6.289], [8.978, 0.225, 6.517], [0.999, 10.188, 12.509], [2.813, 1.052, 8.596], [8.768, 6.116, 12.105], [1.983, 2.111, 9.552], [0.857, 1.244, 10.184], [4.644, 5.702, 11.426], [6.115, 6.079, 12.013], [8.029, 9.513, 7.075], [9.324, 5.437, 15.344], [9.528, 1.441, 23.547], [4.28, 9.274, 22.446], [0.781, 7.835, 23.97], [6.029, 1.439, 23.547], [7.798, 2.905, 18.702], [9.528, 6.69, 23.546], [3.622, 2.843, 16.171], [2.53, 8.158, 22.153], [7.778, 9.277, 22.449], [2.53, 6.687, 23.543], [9.578, 1.778, 18.454], [0.776, 5.395, 23.912], [0.779, 4.024, 22.444], [7.52, 8.301, 18.454], [7.774, 5.397, 23.919], [0.904, 8.423, 18.064], [7.736, 4.184, 20.287], [7.78, 2.589, 23.973], [0.765, 9.252, 20.261], [6.029, 2.91, 22.158], [4.311, 10.028, 20.317], [7.78, 7.839, 23.974], [4.278, 7.836, 23.972], [7.778, 4.027, 22.447], [9.151, 4.45, 18.107], [3.859, 7.365, 17.259], [6.115, 0.311, 19.801], [7.837, 1.47, 20.116], [2.529, 2.907, 22.152], [4.277, 2.586, 23.972], [2.416, 0.012, 19.772], [7.774, 0.148, 23.922], [9.517, 0.188, 21.962], [5.414, 7.109, 18.657], [2.876, 8.739, 18.494], [0.782, 2.586, 23.971], [2.525, 0.183, 21.961], [0.933, 2.646, 18.988], [7.741, 9.478, 20.34], [4.531, 4.255, 20.05], [4.33, 3.35, 18.193], [5.865, 2.016, 18.575], [0.768, 1.31, 20.423], [1.343, 0.729, 15.217], [0.78, 9.274, 22.445], [9.528, 8.162, 22.158], [6.024, 0.187, 21.962], [0.776, 0.145, 23.914], [4.279, 4.025, 22.444], [2.526, 5.433, 21.96], [1.158, 0.165, 18.122], [8.817, 1.916, 15.894], [6.029, 6.688, 23.546], [6.023, 5.436, 21.96], [6.044, 5.572, 19.763], [0.986, 3.204, 17.022], [1.611, 4.733, 15.024], [4.28, 0.145, 23.917], [9.305, 9.408, 18.274], [6.03, 8.161, 22.158], [6.255, 9.76, 18.156], [9.517, 5.437, 21.961], [1.835, 2.615, 15.269], [9.561, 0.216, 19.889], [9.529, 2.912, 22.158], [2.529, 1.438, 23.544], [9.456, 5.515, 19.829], [4.279, 5.394, 23.916], [10.424, 6.744, 18.646], [6.408, 4.437, 17.991], [0.572, 4.198, 20.172], [5.997, 4.111, 14.42], [1.24, 7.047, 13.466], [3.871, 5.187, 17.325], [3.531, 8.654, 15.48], [0.369, 5.329, 16.852], [7.488, 1.94, 13.722], [1.926, 6.865, 17.042], [7.374, 3.826, 12.161], [1.65, 9.192, 14.572], [4.892, 8.115, 13.942], [2.354, 10.193, 10.812], [0.359, 8.821, 16.148], [10.458, 5.101, 13.661], [3.93, 4.791, 15.132], [7.248, 5.53, 16.156], [10.077, 0.344, 16.639], [3.049, 8.652, 12.468], [7.801, 6.723, 19.782], [5.206, 6.597, 15.499], [2.92, 2.09, 19.002]]}, "structure_after_r2SCAN": {"cell_angstrom": [10.5, 10.5, 29.0], "elements": "Si O O O O O O Si O Si O O Si O Si Si O O O O O O O Si O Si Si Si O Si O O Si O Si O O O Si Si O O O O O O Si Si O O O O O O Si Si O O O O O Si Si O O O O Si O Si O Si O Hf Hf O Hf Hf Hf O O Hf Hf O O Hf Hf O Hf O O O O O O O Hf O Hf Hf O O O Hf O O O O O O Hf O O Hf O O O Hf O O O Hf O O O Hf O Hf O O O O O O O Hf Hf O Hf Hf O O O O O O O O Lu O O O Lu Y Y O Y Y Y Y O O O O", "tags": "00010101010100010110011010101001110000010110100111100011001011001011111012222121222122121121212221111221221122111111122222211221112121211221211111111111111111111111", "positions_angstrom": [[4.192, 7.309, 6.148], [10.113, 2.678, 6.824], [5.676, 0.878, 5.026], [4.318, 4.132, 11.288], [7.445, 2.252, 6.532], [3.753, 6.219, 12.636], [2.158, 2.069, 6.303], [6.376, 9.216, 11.0], [2.629, 6.923, 5.921], [9.871, 10.093, 12.402], [1.363, 6.406, 8.249], [10.042, 7.254, 10.116], [7.486, 5.762, 8.483], [6.693, 7.176, 8.37], [5.198, 10.013, 5.846], [8.288, 0.316, 9.698], [8.448, 8.192, 6.282], [7.59, 5.138, 9.934], [7.591, 8.091, 10.824], [10.499, 6.681, 5.881], [5.989, 3.708, 5.159], [3.068, 2.052, 10.786], [1.632, 8.75, 9.5], [3.377, 1.341, 7.099], [9.52, 8.493, 12.502], [1.363, 6.176, 6.621], [8.901, 1.756, 14.197], [5.959, 2.256, 5.909], [5.901, 9.229, 12.506], [1.162, 3.162, 6.985], [6.44, 9.789, 6.867], [7.507, 7.128, 16.445], [1.104, 7.266, 9.598], [9.204, 0.127, 11.027], [8.837, 1.728, 7.129], [5.156, 6.067, 5.789], [8.263, 9.516, 8.685], [6.666, 4.734, 7.529], [5.213, 7.354, 8.987], [2.37, 7.101, 12.272], [4.788, 8.552, 5.242], [5.194, 2.083, 12.441], [4.633, 6.141, 9.87], [4.737, 2.256, 7.009], [6.797, 0.178, 10.368], [1.644, 3.34, 8.54], [6.424, 5.077, 5.935], [6.435, 2.878, 13.143], [10.116, 2.719, 13.702], [2.861, 2.986, 13.277], [9.332, 0.188, 13.816], [8.926, 6.031, 7.799], [8.643, 1.626, 8.737], [3.774, 10.405, 6.515], [3.808, 2.788, 12.019], [7.468, 5.213, 11.524], [4.245, 7.67, 7.746], [7.83, 5.786, 5.434], [5.193, 8.648, 9.988], [1.404, 4.589, 6.298], [1.933, 6.512, 10.82], [9.016, 7.55, 11.321], [8.938, 6.659, 6.289], [8.978, 0.225, 6.517], [0.967, 10.119, 12.456], [2.813, 1.052, 8.596], [8.778, 6.043, 12.042], [1.946, 2.083, 9.531], [0.819, 1.212, 10.145], [4.678, 5.653, 11.399], [6.141, 6.023, 12.003], [8.029, 9.513, 7.075], [9.291, 5.207, 15.124], [9.318, 1.028, 23.252], [4.07, 8.862, 22.15], [0.571, 7.423, 23.675], [5.819, 1.027, 23.252], [7.593, 2.528, 18.387], [9.318, 6.278, 23.25], [3.538, 2.547, 15.959], [2.32, 7.745, 21.858], [7.568, 8.865, 22.154], [2.319, 6.275, 23.248], [9.409, 1.472, 18.215], [0.566, 4.982, 23.617], [0.569, 3.611, 22.149], [7.323, 7.953, 18.188], [7.564, 4.984, 23.624], [0.663, 8.11, 17.822], [7.542, 3.8, 19.984], [7.57, 2.177, 23.678], [0.528, 8.888, 19.966], [5.819, 2.497, 21.862], [4.125, 9.639, 20.026], [7.57, 7.426, 23.678], [4.068, 7.423, 23.676], [7.567, 3.614, 22.152], [8.841, 4.195, 17.745], [3.666, 7.052, 17.117], [5.911, -0.064, 19.508], [7.63, 1.1, 19.809], [2.319, 2.495, 21.857], [4.067, 2.174, 23.676], [2.236, -0.354, 19.523], [7.564, -0.265, 23.626], [9.307, -0.224, 21.667], [5.209, 6.79, 18.488], [2.634, 8.412, 18.298], [0.571, 2.173, 23.676], [2.314, -0.229, 21.666], [0.781, 2.235, 18.75], [7.526, 9.101, 20.037], [4.328, 3.865, 19.817], [4.156, 2.987, 17.975], [5.677, 1.635, 18.28], [0.565, 0.946, 20.198], [1.274, 0.494, 15.095], [0.569, 8.861, 22.15], [9.318, 7.749, 21.862], [5.814, -0.226, 21.666], [0.566, -0.268, 23.619], [4.069, 3.612, 22.149], [2.316, 5.02, 21.665], [0.928, -0.137, 17.891], [8.599, 1.814, 15.762], [5.819, 6.275, 23.251], [5.813, 5.024, 21.664], [5.835, 5.203, 19.518], [0.847, 2.876, 16.799], [1.544, 4.493, 14.876], [4.069, -0.268, 23.622], [9.088, 9.097, 17.972], [5.82, 7.748, 21.863], [6.051, 9.396, 17.844], [9.306, 5.024, 21.665], [1.755, 2.37, 15.078], [9.362, -0.127, 19.619], [9.318, 2.499, 21.862], [2.319, 1.026, 23.249], [9.226, 5.146, 19.545], [4.068, 4.981, 23.621], [10.215, 6.407, 18.398], [6.152, 4.069, 17.739], [0.342, 3.828, 19.832], [5.976, 3.885, 14.312], [1.229, 6.886, 13.349], [3.612, 4.873, 17.186], [3.455, 8.456, 15.416], [0.267, 4.998, 16.68], [7.47, 1.729, 13.459], [1.725, 6.616, 16.767], [7.37, 3.743, 12.078], [1.607, 8.979, 14.479], [4.972, 8.01, 14.044], [2.362, 10.156, 10.827], [0.175, 8.582, 15.895], [10.474, 4.926, 13.492], [3.85, 4.557, 15.008], [7.258, 5.141, 16.02], [9.889, 0.086, 16.382], [3.028, 8.572, 12.418], [7.588, 6.35, 19.489], [5.033, 6.342, 15.424], [2.766, 1.671, 18.76]]}, "run_times": ["melt and quench of 2 cells with the learned potential PET-MAD, 64 runs (164 atoms): 2,551 to 5,134 s each on 4 vCPUs (AMD EPYC, Intel Xeon).", "r²SCAN relaxation, 128 runs (164 atoms): 140 to 786 s each on 16 vCPUs (AMD EPYC, Intel Xeon).", "HSE06 single point, 4 runs (164 atoms): 558 to 772 s each on 16 vCPUs (AMD EPYC)."]}